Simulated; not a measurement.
{"formula": "K2Zn2Si8O19", "space_group": "C2", "property": "refractive index and optical absorption", "method": {"name": "r²SCAN by independent particles, moved to HSE06's gap, without excitons, local fields, phonons or spin–orbit coupling", "program": "dft", "known_error": "In our tests on 54 crystals with direct gaps over 1.2 eV, it missed the refractive index measured below the gap by 3% on average, while Abbe numbers were about a quarter too high, and absorption near the edge was often only half the measured."}, "notes": ["The onsets share the error of HSE06's gap. In our tests on 19 crystals other than halides to which it gave over 6 eV, HSE06 missed the measured gap, mostly an edge of absorption, by 0.65 eV on average, and was usually too narrow.", "The remaining notes are on the crystal's structure and ground state.", "The gap in r²SCAN is typically 20 to 30% too narrow, by our tests."], "structure": {"cell": {"a": 13.776, "b": 5.075, "c": 12.457, "beta": 107.15}, "sites": [["K", "4c", 0.123, 0, 0.1475], ["Zn", "4c", 0.1997, 0.037, 0.9115], ["Si", "4c", 0.0029, 0.6689, 0.6667], ["Si", "4c", 0.073, 0.5286, 0.9246], ["Si", "4c", 0.1255, 0.18, 0.4263], ["Si", "4c", 0.2051, 0.9453, 0.6601], ["O", "2a", 0, 0.6294, 0], ["O", "4c", 0.0138, 0.6412, 0.7988], ["O", "4c", 0.0345, 0.3933, 0.3963], ["O", "4c", 0.0822, 0.8937, 0.3789], ["O", "4c", 0.0824, 0.2159, 0.9288], ["O", "4c", 0.1075, 0.7524, 0.6447], ["O", "4c", 0.1771, 0.1647, 0.5601], ["O", "4c", 0.1821, 0.6781, 0.9661], ["O", "4c", 0.2061, 0.2558, 0.3603], ["O", "4c", 0.244, 0.072, 0.7816]], "relaxed_in": "r²SCAN", "starting_structure": "a calculated one from the Materials Project"}, "values": {"refractive_index_at_long_wavelengths": 1.55, "electronic_permittivity": 2.4, "refractive_index_at_589_nm": 1.56, "birefringence_at_long_wavelengths": 0.008, "birefringence_at_589_nm": 0.008, "abbe_number": 77, "onset_of_direct_absorption_at_1_per_μm_eV": 6.45, "onset_above_band_gap_eV": 0.24, "onset_of_direct_absorption_at_10_per_μm_eV": 8.35, "direct_absorption_at_589_nm_per_μm": 0, "efficiency_of_an_ideal_solar_cell_0.5_μm_thick_by_direct_absorption_percent": 0.0}, "ground_state": {"method": "r²SCAN", "program": "dft", "energy_above_hull_meV_per_atom": 0, "magnetic_order": "none"}, "notes_on_the_results": {"notes": ["Every transition is moved up by 1.29 eV, which makes the least direct gap 6.36 eV, as in HSE06. The band gap in HSE06 is 6.21 eV, and without phonons nothing is absorbed between the two.", "The transition across r²SCAN's least direct gap, at Γ, is weak: its Kane energy 2|p|²/m is 0.58 eV, as a mean over polarisations. The first transition at that point whose mean Kane energy is 1 eV or more lies 2.16 eV higher.", "Some polarisation reaches 1 per μm at 6.39 eV, and at 6.55 eV all of them do, a spread of 0.16 eV. The first polarisation lies along b and the last at 46° from c, 90° apart.", "Up to 13 eV, the mean ε₂, smoothed, has a peak of 2.6 at 11.7 eV."]}, "run_times": {"this_property": ["HSE06 single point with band energies (31 atoms, 16 k-points, bands at 4 k-points): 54 s on 16 vCPUs (AMD EPYC).", "r²SCAN single point with independent-particle optics, 2 runs (31 atoms, 48 k-points): 26 s (1 k-point for the optics, 58 empty bands) and 5.0 min (91 empty bands) on 16 vCPUs (AMD EPYC).", "Together these used 1.7 vCPU-hours."]}}